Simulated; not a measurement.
{"material": "amorphous Tm₂O₃ on InP", "family": "amorphous insulators on silicon, germanium and other cubic channels", "design": {"channel": "InP", "host": "Tm", "guest": null, "share": 0.4, "nitrogen": 0}, "what": "one periodic stack of amorphous Tm₂O₃ and InP(001), with two interfaces", "formula": "In48Tm54O93P40", "method": "A stack is periodic, with two abrupt interfaces on InP(001), and has no native oxide, interlayer, hydrogen or fixed charge. Both of the channel's faces end in In. The insulator has just enough extra anions to take the electrons of the faces' cut bonds. The insulator was melted and quenched between the faces by the learned potential PET-MAD, with every mass set to 25 u, under restraints that keep the channel whole, its back bonds free of anions, the anions apart and the film unpolarised. Then r²SCAN relaxed it for up to about eight steps at one k-point, with the channel's inner planes held, and lined up the two sides by the potentials at their atoms. The insulator's edges are medians over 6 cells of the glass alone, which PET-MAD quenched and r²SCAN relaxed. They are from PBE0 with 1/ε∞ of exact exchange, in one snapshot of PET-MAD's zero-point and 300 K vibrations. The channel's edges are HSE06's at r²SCAN's lattice, with the valence edge raised as spin–orbit coupling raises r²SCAN's. The code is our DFT code, but for the channel's lattice and spin–orbit shift and the glass's ε∞, which are VASP's.", "check_against_measurements": {"summary": "This method failed its check, against internal photoemission from one group on 12 channels and photoemission from seven groups on silicon. Between channels, a change in the insulator's conduction edge over the channel's valence edge was 0.68 eV off (root mean square), where 0.5 was allowed and predicting no change gives 0.70. A change of insulator was 0.69 eV off for electrons, against 0.64, and 0.87 for holes, against 0.92. Without silica, both were about twice as far off as predicting no change. Against internal photoemission, the conduction edges of insulators other than silica lay 0.5 eV too low on silicon, on average, and 0.5 eV too high on germanium. Barriers for holes were 0.7 eV too high on average, and Al₂O₃'s and HfO₂'s on silicon 0.9 to 2.3 eV too high. Nine of the alloy channels weren't compared, SiGe among them. The channel's gap, which the barrier for electrons subtracts, is unchecked, as are the density, the permittivity and the bonds.", "properties": {}}, "known_limit": "Where our DFT code holds a lanthanide's 4f shell in the core, it uses pslibrary's PAW files with an added f projector. That projector was set by agreement with VASP, so a repeat in VASP isn't wholly independent.", "caveats": ["The potential feels no long-range field, and it sets where the ions near the interface end up, and so the interface's dipole. Melting eight pairs again in r²SCAN moved their mean barriers by up to 0.7 eV, and the standard errors leave that out.", "A stack has a gap if r²SCAN gives it over 0.3 eV at its one k-point. The others are averaged in, and the mean is unsound if they are the majority.", "The learned potential treated Tm as Lu. DFT has Tm with its 4f shell in the core, so the edges leave out any 4f levels.", "By our own rule, a cell is partly crystallised if its cations' strongest Bragg peak is over half a perfect crystal's. Glassy ones have 0.15 to 0.4 of it, and some lie between.", "The hybrid's gaps of these glasses can miss those of real films by about 2 eV either way. Silica's is 9.9 eV against a measured 8.9 (Afanas'ev and Stesmans, 2000)."], "this_stack": {"electron_barrier_ev": 2.151, "hole_barrier_ev": 2.176, "r2scan_gap_at_one_k_point_ev": 1.781}, "mean_of_all_stacks": {"electron_barrier_ev": 2.398, "hole_barrier_ev": 1.93, "percent_with_a_gap": 100.0}, "partly_crystallised": false, "strongest_bragg_peak_of_the_cations": 0.387, "mean_atom_of_the_channel_faces": {"bonds_to_insulator_anions": 2.5, "bonds_to_insulator_cations": 0.0, "bonds_along_the_face": 0.0, "share_with_under_four_bonds": 0.0}, "largest_force_left_ev_angstrom": 0.071, "quench_ps": 13.8, "structure_from_learned_potential": {"lattice_angstrom": [[11.81, 0.0, 0.0], [0.0, 11.81, 0.0], [0.0, 0.0, 31.232]], "sites_fractional": [["In", 0.024, 0.0141, 0.4663], ["In", 0.2566, 0.2553, 0.4711], ["In", 0.9658, 0.4592, 0.4763], ["In", 0.2864, 0.7624, 0.4805], ["In", 0.5329, 0.0012, 0.4967], ["In", 0.7517, 0.2239, 0.4724], ["In", 0.496, 0.4939, 0.4632], ["In", 0.73, 0.7168, 0.4692], ["P", 0.1178, 0.3724, 0.4276], ["P", 0.3847, 0.1123, 0.4327], ["P", 0.1323, 0.8605, 0.4279], ["P", 0.3697, 0.6292, 0.4226], ["P", 0.6289, 0.3585, 0.4263], ["P", 0.8811, 0.1186, 0.422], ["P", 0.6235, 0.8769, 0.4312], ["P", 0.8724, 0.6085, 0.4257], ["In", 0.0008, 0.2504, 0.3767], ["In", 0.2538, 0.0001, 0.3806], ["In", 0.998, 0.7456, 0.3791], ["In", 0.2444, 0.4988, 0.3785], ["In", 0.4931, 0.2406, 0.3797], ["In", 0.7454, 0.9931, 0.379], ["In", 0.5023, 0.7554, 0.3791], ["In", 0.7442, 0.4924, 0.3773], ["P", 0.125, 0.125, 0.3309], ["P", 0.375, 0.375, 0.3309], ["P", 0.125, 0.625, 0.3309], ["P", 0.375, 0.875, 0.3309], ["P", 0.625, 0.125, 0.3309], ["P", 0.875, 0.375, 0.3309], ["P", 0.625, 0.625, 0.3309], ["P", 0.875, 0.875, 0.3309], ["In", 0.0, 0.0, 0.2836], ["In", 0.25, 0.25, 0.2836], ["In", 0.0, 0.5, 0.2836], ["In", 0.25, 0.75, 0.2836], ["In", 0.5, 0.0, 0.2836], ["In", 0.75, 0.25, 0.2836], ["In", 0.5, 0.5, 0.2836], ["In", 0.75, 0.75, 0.2836], ["P", 0.125, 0.375, 0.2363], ["P", 0.375, 0.125, 0.2363], ["P", 0.125, 0.875, 0.2363], ["P", 0.375, 0.625, 0.2363], ["P", 0.625, 0.375, 0.2363], ["P", 0.875, 0.125, 0.2363], ["P", 0.625, 0.875, 0.2363], ["P", 0.875, 0.625, 0.2363], ["In", 0.0, 0.25, 0.1891], ["In", 0.25, 0.0, 0.1891], ["In", 0.0, 0.75, 0.1891], ["In", 0.25, 0.5, 0.1891], ["In", 0.5, 0.25, 0.1891], ["In", 0.75, 0.0, 0.1891], ["In", 0.5, 0.75, 0.1891], ["In", 0.75, 0.5, 0.1891], ["P", 0.125, 0.125, 0.1418], ["P", 0.375, 0.375, 0.1418], ["P", 0.125, 0.625, 0.1418], ["P", 0.375, 0.875, 0.1418], ["P", 0.625, 0.125, 0.1418], ["P", 0.875, 0.375, 0.1418], ["P", 0.625, 0.625, 0.1418], ["P", 0.875, 0.875, 0.1418], ["In", 0.9973, 0.0029, 0.0909], ["In", 0.2421, 0.2576, 0.096], ["In", 0.9992, 0.5046, 0.0939], ["In", 0.2479, 0.7529, 0.0919], ["In", 0.4997, 0.0035, 0.0974], ["In", 0.7549, 0.2436, 0.094], ["In", 0.5008, 0.5013, 0.0947], ["In", 0.7492, 0.753, 0.0948], ["P", 0.1322, 0.3876, 0.0448], ["P", 0.3739, 0.1306, 0.054], ["P", 0.131, 0.8816, 0.0416], ["P", 0.3852, 0.631, 0.0432], ["P", 0.621, 0.3682, 0.0495], ["P", 0.8616, 0.1168, 0.0414], ["P", 0.6304, 0.8922, 0.0493], ["P", 0.8811, 0.6395, 0.0462], ["In", 0.0011, 0.2488, 0.0071], ["In", 0.2773, 0.0145, 0.9963], ["In", 0.9852, 0.7823, 0.9899], ["In", 0.2721, 0.5007, 0.9933], ["In", 0.4704, 0.2584, 0.0013], ["In", 0.7245, 0.9531, 0.9785], ["In", 0.5047, 0.78, 0.0008], ["In", 0.761, 0.4916, 0.0103], ["Tm", 0.3703, 0.1045, 0.8142], ["Tm", 0.499, 0.8498, 0.7463], ["O", 0.1978, 0.13, 0.5834], ["Tm", 0.2423, 0.8119, 0.7005], ["O", 0.873, 0.1922, 0.7129], ["O", 0.3975, 0.881, 0.5077], ["O", 0.8339, 0.7443, 0.7341], ["O", 0.0352, 0.3666, 0.7297], ["Tm", 0.9905, 0.8438, 0.6426], ["O", 0.055, 0.9803, 0.6143], ["Tm", 0.8824, 0.5464, 0.8337], ["Tm", 0.0604, 0.9966, 0.8234], ["Tm", 0.9769, 0.2987, 0.6687], ["O", 0.7944, 0.4271, 0.8779], ["O", 0.8919, 0.9215, 0.9673], ["O", 0.9977, 0.3935, 0.8158], ["O", 0.3581, 0.3636, 0.9658], ["O", 0.367, 0.8645, 0.9712], ["O", 0.577, 0.2965, 0.9486], ["O", 0.5957, 0.8942, 0.558], ["Tm", 0.0111, 0.7649, 0.756], ["Tm", 0.6447, 0.0794, 0.7778], ["Tm", 0.5255, 0.7189, 0.546], ["Tm", 0.4877, 0.9331, 0.6136], ["O", 0.6884, 0.0887, 0.5094], ["O", 0.5611, 0.8531, 0.6721], ["O", 0.0242, 0.1533, 0.7905], ["O", 0.7175, 0.6316, 0.8001], ["Tm", 0.2104, 0.0448, 0.6453], ["Tm", 0.221, 0.544, 0.8785], ["O", 0.4696, 0.0302, 0.7626], ["Tm", 0.1127, 0.2666, 0.8362], ["Tm", 0.0199, 0.0989, 0.5674], ["O", 0.1733, 0.824, 0.5324], ["O", 0.5967, 0.6192, 0.4943], ["O", 0.4388, 0.0976, 0.5444], ["Tm", 0.2435, 0.2327, 0.9252], ["Tm", 0.0116, 0.0377, 0.931], ["Tm", 0.285, 0.8162, 0.821], ["Tm", 0.0057, 0.5064, 0.936], ["O", 0.1241, 0.1274, 0.8805], ["O", 0.6406, 0.3234, 0.5822], ["O", 0.1468, 0.3817, 0.902], ["O", 0.744, 0.4028, 0.7687], ["O", 0.9793, 0.7051, 0.5929], ["O", 0.9656, 0.6033, 0.7797], ["O", 0.4835, 0.7931, 0.8176], ["Tm", 0.2512, 0.745, 0.944], ["Tm", 0.8252, 0.2924, 0.5756], ["Tm", 0.7409, 0.8416, 0.687], ["Tm", 0.4913, 0.2281, 0.5868], ["Tm", 0.786, 0.075, 0.8718], ["Tm", 0.0098, 0.768, 0.8809], ["O", 0.3675, 0.3581, 0.591], ["O", 0.8934, 0.3889, 0.9738], ["O", 0.1015, 0.4228, 0.644], ["O", 0.4568, 0.0148, 0.8638], ["Tm", 0.7718, 0.9565, 0.5558], ["O", 0.554, 0.6743, 0.7327], ["O", 0.0986, 0.1585, 0.6871], ["Tm", 0.0366, 0.5132, 0.5803], ["Tm", 0.7365, 0.6731, 0.9204], ["O", 0.1408, 0.1106, 0.5027], ["O", 0.6497, 0.015, 0.9218], ["O", 0.4944, 0.478, 0.7755], ["O", 0.2544, 0.4603, 0.7203], ["O", 0.6311, 0.1674, 0.7163], ["O", 0.0991, 0.847, 0.9364], ["O", 0.3711, 0.3878, 0.4927], ["O", 0.5883, 0.6864, 0.8834], ["O", 0.6138, 0.6095, 0.5938], ["Tm", 0.7199, 0.5858, 0.7321], ["O", 0.539, 0.2417, 0.8017], ["Tm", 0.3761, 0.5853, 0.7421], ["O", 0.9161, 0.665, 0.9433], ["O", 0.9281, 0.9279, 0.779], ["O", 0.8058, 0.8495, 0.6166], ["O", 0.4423, 0.7559, 0.6058], ["O", 0.3579, 0.6493, 0.679], ["Tm", 0.5536, 0.6191, 0.8234], ["O", 0.825, 0.1091, 0.5897], ["O", 0.144, 0.597, 0.962], ["O", 0.944, 0.9588, 0.8738], ["Tm", 0.5058, 0.4684, 0.9273], ["O", 0.3573, 0.653, 0.5317], ["O", 0.6727, 0.9086, 0.7507], ["O", 0.1518, 0.3925, 0.5486], ["O", 0.3668, 0.2419, 0.8712], ["O", 0.7301, 0.6571, 0.6645], ["O", 0.9457, 0.958, 0.5253], ["O", 0.1618, 0.7586, 0.6439], ["O", 0.078, 0.8931, 0.7072], ["Tm", 0.7809, 0.8197, 0.7982], ["O", 0.0165, 0.5878, 0.5175], ["O", 0.3789, 0.1264, 0.9545], ["Tm", 0.6752, 0.3362, 0.832], ["Tm", 0.1985, 0.2976, 0.6051], ["Tm", 0.576, 0.3418, 0.7349], ["Tm", 0.1943, 0.5702, 0.6652], ["Tm", 0.3963, 0.3643, 0.8155], ["O", 0.5507, 0.1053, 0.6354], ["O", 0.3413, 0.9618, 0.6879], ["O", 0.8033, 0.7632, 0.5299], ["O", 0.6914, 0.9476, 0.8358], ["O", 0.1286, 0.1412, 0.9724], ["O", 0.246, 0.7265, 0.8784], ["O", 0.6041, 0.4705, 0.6873], ["O", 0.4127, 0.2687, 0.7285], ["Tm", 0.4515, 0.1149, 0.6963], ["Tm", 0.75, 0.1357, 0.663], ["O", 0.0383, 0.5829, 0.8745], ["O", 0.6417, 0.7972, 0.9555], ["O", 0.0, 0.2613, 0.5982], ["O", 0.2415, 0.985, 0.8112], ["O", 0.3548, 0.575, 0.9312], ["Tm", 0.9782, 0.0468, 0.725], ["Tm", 0.7918, 0.6768, 0.5944], ["O", 0.2525, 0.2566, 0.7919], ["O", 0.5259, 0.4486, 0.8602], ["O", 0.3079, 0.1972, 0.659], ["O", 0.7969, 0.3087, 0.6467], ["O", 0.8661, 0.3304, 0.5079], ["O", 0.329, 0.7604, 0.7583], ["Tm", 0.1056, 0.4992, 0.7669], ["Tm", 0.9962, 0.7669, 0.5293], ["Tm", 0.2319, 0.2802, 0.7189], ["O", 0.8534, 0.9825, 0.6818], ["O", 0.877, 0.1632, 0.9237], ["Tm", 0.2657, 0.7528, 0.5869], ["O", 0.8478, 0.4913, 0.5937], ["Tm", 0.7648, 0.3091, 0.9294], ["O", 0.8418, 0.7225, 0.8609], ["Tm", 0.3069, 0.4794, 0.5469], ["Tm", 0.534, 0.6719, 0.657], ["Tm", 0.5655, 0.8758, 0.8764], ["O", 0.1357, 0.6551, 0.7245], ["Tm", 0.8983, 0.2864, 0.7707], ["O", 0.2089, 0.5792, 0.5952], ["Tm", 0.5124, 0.1468, 0.9064], ["Tm", 0.2792, 0.0102, 0.5379], ["O", 0.2658, 0.5074, 0.8141], ["O", 0.6698, 0.5251, 0.9531], ["Tm", 0.6845, 0.4537, 0.6263], ["O", 0.7791, 0.1806, 0.8101], ["O", 0.6708, 0.2161, 0.8816], ["O", 0.3098, 0.9375, 0.5993], ["O", 0.0934, 0.8073, 0.8186]]}, "structure_after_r2scan": {"lattice_angstrom": [[11.81, 0.0, 0.0], [0.0, 11.81, 0.0], [0.0, 0.0, 31.232]], "sites_fractional": [["In", 0.0155, 0.0074, 0.4657], ["In", 0.2479, 0.25, 0.4726], ["In", 0.9598, 0.4523, 0.4754], ["In", 0.2782, 0.7564, 0.4794], ["In", 0.5219, 0.9976, 0.4966], ["In", 0.7438, 0.2179, 0.4715], ["In", 0.4905, 0.4889, 0.4628], ["In", 0.7221, 0.7108, 0.4694], ["P", 0.1146, 0.3695, 0.4274], ["P", 0.3799, 0.1111, 0.4327], ["P", 0.1294, 0.8591, 0.4268], ["P", 0.3668, 0.6258, 0.422], ["P", 0.6255, 0.3564, 0.4259], ["P", 0.8763, 0.1166, 0.4213], ["P", 0.6197, 0.8744, 0.4318], ["P", 0.8687, 0.6066, 0.426], ["In", 0.9985, 0.2479, 0.3767], ["In", 0.2517, 0.999, 0.3807], ["In", 0.995, 0.7427, 0.3792], ["In", 0.2417, 0.4956, 0.3786], ["In", 0.4892, 0.2378, 0.3799], ["In", 0.7418, 0.9892, 0.3791], ["In", 0.5002, 0.7531, 0.3794], ["In", 0.7419, 0.4905, 0.3774], ["P", 0.125, 0.125, 0.3309], ["P", 0.375, 0.375, 0.3309], ["P", 0.125, 0.625, 0.3309], ["P", 0.375, 0.875, 0.3309], ["P", 0.625, 0.125, 0.3309], ["P", 0.875, 0.375, 0.3309], ["P", 0.625, 0.625, 0.3309], ["P", 0.875, 0.875, 0.3309], ["In", 0.0, 0.0, 0.2836], ["In", 0.25, 0.25, 0.2836], ["In", 0.0, 0.5, 0.2836], ["In", 0.25, 0.75, 0.2836], ["In", 0.5, 0.0, 0.2836], ["In", 0.75, 0.25, 0.2836], ["In", 0.5, 0.5, 0.2836], ["In", 0.75, 0.75, 0.2836], ["P", 0.125, 0.375, 0.2363], ["P", 0.375, 0.125, 0.2363], ["P", 0.125, 0.875, 0.2363], ["P", 0.375, 0.625, 0.2363], ["P", 0.625, 0.375, 0.2363], ["P", 0.875, 0.125, 0.2363], ["P", 0.625, 0.875, 0.2363], ["P", 0.875, 0.625, 0.2363], ["In", 0.0, 0.25, 0.1891], ["In", 0.25, 0.0, 0.1891], ["In", 0.0, 0.75, 0.1891], ["In", 0.25, 0.5, 0.1891], ["In", 0.5, 0.25, 0.1891], ["In", 0.75, 0.0, 0.1891], ["In", 0.5, 0.75, 0.1891], ["In", 0.75, 0.5, 0.1891], ["P", 0.125, 0.125, 0.1418], ["P", 0.375, 0.375, 0.1418], ["P", 0.125, 0.625, 0.1418], ["P", 0.375, 0.875, 0.1418], ["P", 0.625, 0.125, 0.1418], ["P", 0.875, 0.375, 0.1418], ["P", 0.625, 0.625, 0.1418], ["P", 0.875, 0.875, 0.1418], ["In", 0.9963, 0.0029, 0.0907], ["In", 0.2388, 0.2601, 0.0961], ["In", 0.9974, 0.5056, 0.0937], ["In", 0.2466, 0.7535, 0.0917], ["In", 0.4967, 0.0062, 0.0977], ["In", 0.7534, 0.2442, 0.094], ["In", 0.5006, 0.5011, 0.0944], ["In", 0.7471, 0.7543, 0.0947], ["P", 0.1263, 0.3861, 0.044], ["P", 0.3673, 0.1294, 0.0544], ["P", 0.1272, 0.8798, 0.0411], ["P", 0.3818, 0.629, 0.0424], ["P", 0.6169, 0.3653, 0.049], ["P", 0.8568, 0.114, 0.0417], ["P", 0.6263, 0.894, 0.0494], ["P", 0.8766, 0.6386, 0.046], ["In", 0.994, 0.2467, 0.0068], ["In", 0.2713, 0.014, 0.9967], ["In", 0.9783, 0.7787, 0.9899], ["In", 0.2645, 0.4996, 0.9929], ["In", 0.4617, 0.2564, 0.0011], ["In", 0.7158, 0.95, 0.9777], ["In", 0.4986, 0.7814, 0.0015], ["In", 0.7577, 0.4892, 0.0104], ["Tm", 0.3592, 0.1016, 0.8142], ["Tm", 0.4885, 0.844, 0.7459], ["O", 0.1859, 0.1222, 0.5832], ["Tm", 0.2336, 0.8044, 0.6998], ["O", 0.8599, 0.1872, 0.7124], ["O", 0.3898, 0.8739, 0.507], ["O", 0.8236, 0.7407, 0.7341], ["O", 0.0252, 0.3588, 0.7291], ["Tm", 0.9793, 0.8367, 0.6422], ["O", 0.044, 0.9706, 0.6123], ["Tm", 0.8721, 0.5448, 0.8335], ["Tm", 0.0496, 0.9929, 0.8236], ["Tm", 0.9653, 0.2917, 0.6677], ["O", 0.7838, 0.4242, 0.8772], ["O", 0.8828, 0.9171, 0.9674], ["O", 0.9851, 0.3901, 0.815], ["O", 0.3501, 0.363, 0.9652], ["O", 0.3627, 0.8653, 0.9709], ["O", 0.5657, 0.2928, 0.9483], ["O", 0.5821, 0.892, 0.5591], ["Tm", 0.0022, 0.7592, 0.7559], ["Tm", 0.6328, 0.0756, 0.7778], ["Tm", 0.5143, 0.7167, 0.5456], ["Tm", 0.4717, 0.9225, 0.6172], ["O", 0.6781, 0.0854, 0.5091], ["O", 0.5489, 0.8397, 0.6735], ["O", 0.0112, 0.1491, 0.7902], ["O", 0.7096, 0.6283, 0.8007], ["Tm", 0.1975, 0.0366, 0.6451], ["Tm", 0.2132, 0.5445, 0.8781], ["O", 0.4576, 0.0253, 0.7623], ["Tm", 0.0984, 0.2626, 0.8368], ["Tm", 0.0083, 0.0932, 0.5664], ["O", 0.1623, 0.8186, 0.5308], ["O", 0.5876, 0.6156, 0.4939], ["O", 0.4232, 0.0961, 0.5412], ["Tm", 0.2349, 0.2306, 0.9253], ["Tm", 0.0024, 0.0343, 0.932], ["Tm", 0.2754, 0.8144, 0.8215], ["Tm", 0.9989, 0.5017, 0.9355], ["O", 0.1137, 0.1237, 0.8808], ["O", 0.6289, 0.3167, 0.5812], ["O", 0.1395, 0.3799, 0.9011], ["O", 0.7304, 0.3989, 0.7678], ["O", 0.9688, 0.6956, 0.5919], ["O", 0.9522, 0.5966, 0.7777], ["O", 0.4721, 0.7888, 0.8187], ["Tm", 0.2438, 0.7446, 0.9455], ["Tm", 0.8134, 0.2857, 0.5742], ["Tm", 0.7296, 0.8348, 0.687], ["Tm", 0.4814, 0.2188, 0.5857], ["Tm", 0.7761, 0.0726, 0.8719], ["Tm", 0.0037, 0.7643, 0.8817], ["O", 0.3587, 0.35, 0.5902], ["O", 0.8867, 0.3859, 0.974], ["O", 0.0913, 0.415, 0.6433], ["O", 0.4444, 0.009, 0.8637], ["Tm", 0.76, 0.9491, 0.5562], ["O", 0.5432, 0.667, 0.7357], ["O", 0.0847, 0.1521, 0.6857], ["Tm", 0.026, 0.5027, 0.5796], ["Tm", 0.73, 0.6689, 0.9207], ["O", 0.1315, 0.105, 0.5016], ["O", 0.6403, 0.0109, 0.9209], ["O", 0.4843, 0.4712, 0.7758], ["O", 0.2419, 0.4527, 0.7202], ["O", 0.6175, 0.1638, 0.7161], ["O", 0.09, 0.8464, 0.9376], ["O", 0.3649, 0.3836, 0.4913], ["O", 0.583, 0.6815, 0.883], ["O", 0.6025, 0.603, 0.5933], ["Tm", 0.7098, 0.5819, 0.7331], ["O", 0.5264, 0.2359, 0.8024], ["Tm", 0.3591, 0.5796, 0.7448], ["O", 0.911, 0.6622, 0.9424], ["O", 0.919, 0.9232, 0.7787], ["O", 0.7958, 0.8423, 0.6162], ["O", 0.429, 0.746, 0.606], ["O", 0.3459, 0.6421, 0.6806], ["Tm", 0.544, 0.6156, 0.8228], ["O", 0.8143, 0.1025, 0.5893], ["O", 0.1366, 0.5945, 0.9609], ["O", 0.9346, 0.9558, 0.8745], ["Tm", 0.497, 0.4665, 0.9279], ["O", 0.3463, 0.6486, 0.5307], ["O", 0.6616, 0.9042, 0.7507], ["O", 0.1449, 0.3837, 0.5465], ["O", 0.3577, 0.2362, 0.8712], ["O", 0.7198, 0.6496, 0.6645], ["O", 0.9343, 0.9521, 0.5238], ["O", 0.1494, 0.7483, 0.6439], ["O", 0.0692, 0.8897, 0.7053], ["Tm", 0.7718, 0.8174, 0.7987], ["O", 0.0078, 0.5805, 0.5168], ["O", 0.3702, 0.1252, 0.9545], ["Tm", 0.6631, 0.3331, 0.832], ["Tm", 0.1905, 0.2897, 0.6052], ["Tm", 0.5625, 0.3394, 0.7344], ["Tm", 0.1838, 0.5629, 0.6652], ["Tm", 0.3854, 0.3604, 0.8162], ["O", 0.54, 0.0967, 0.6354], ["O", 0.3369, 0.9534, 0.6846], ["O", 0.7907, 0.7577, 0.5302], ["O", 0.6804, 0.945, 0.8357], ["O", 0.1211, 0.1399, 0.9725], ["O", 0.2285, 0.7276, 0.8795], ["O", 0.5872, 0.4681, 0.6862], ["O", 0.3987, 0.2631, 0.7299], ["Tm", 0.4397, 0.1107, 0.6966], ["Tm", 0.7368, 0.1301, 0.6626], ["O", 0.0296, 0.5789, 0.8735], ["O", 0.6342, 0.7932, 0.9555], ["O", 0.9887, 0.2577, 0.5967], ["O", 0.23, 0.9822, 0.8101], ["O", 0.3466, 0.575, 0.9299], ["Tm", 0.9653, 0.0415, 0.7249], ["Tm", 0.7805, 0.6687, 0.5946], ["O", 0.2384, 0.2562, 0.793], ["O", 0.5135, 0.4444, 0.8607], ["O", 0.2952, 0.1898, 0.6592], ["O", 0.7849, 0.3023, 0.6456], ["O", 0.858, 0.3249, 0.5068], ["O", 0.3182, 0.7595, 0.7584], ["Tm", 0.094, 0.4924, 0.7669], ["Tm", 0.9851, 0.7591, 0.5288], ["Tm", 0.2175, 0.2737, 0.7197], ["O", 0.8401, 0.978, 0.6815], ["O", 0.8668, 0.1607, 0.9245], ["Tm", 0.2524, 0.7451, 0.5861], ["O", 0.8367, 0.4835, 0.5929], ["Tm", 0.7527, 0.3092, 0.9303], ["O", 0.8351, 0.7204, 0.8606], ["Tm", 0.2988, 0.4731, 0.5463], ["Tm", 0.5215, 0.6586, 0.6576], ["Tm", 0.5554, 0.8715, 0.877], ["O", 0.1292, 0.6494, 0.7254], ["Tm", 0.8847, 0.2825, 0.7701], ["O", 0.1988, 0.5696, 0.5946], ["Tm", 0.5026, 0.1435, 0.906], ["Tm", 0.2667, 0.0019, 0.5371], ["O", 0.2605, 0.5132, 0.8124], ["O", 0.6669, 0.517, 0.9527], ["Tm", 0.6733, 0.4458, 0.6261], ["O", 0.7664, 0.1776, 0.81], ["O", 0.662, 0.2143, 0.882], ["O", 0.2967, 0.9293, 0.5982], ["O", 0.0836, 0.8029, 0.818]]}, "definitions": "The barrier for holes is the channel's valence edge less the insulator's, and that for electrons is the insulator's conduction edge less the channel's. By our own rule, the glass's valence edge passes over one filled level for every 20 anions, which in oxides usually puts it 0.2 to 0.7 eV under the highest, and with nitrogen can put it further. Its conduction edge passes over up to as many empty levels that are spread over fewer than ten atoms.", "run_times": ["r²SCAN and HSE06 on the channel's crystal in our DFT code (8 atoms): 28 s on 16 vCPUs (AMD EPYC).", "melt, quench and vibrations of the glass with PET-MAD, 6 runs (100 atoms): 1,040 to 2,305 s each on 4 vCPUs (AMD EPYC, Intel Xeon).", "r²SCAN relaxation of the glass in our DFT code, 6 runs (100 atoms): 101 to 878 s each on 16 vCPUs (AMD EPYC, Intel Xeon).", "levels of the glass in our DFT code, once with HSE06 and twice with dielectric-dependent PBE0, 6 runs (100 atoms): 205 to 472 s each on 16 vCPUs (AMD EPYC, Intel Xeon).", "melt and quench of the insulator on the channel with PET-MAD, 10 runs (235 atoms): 949 to 1,345 s each on 16 vCPUs (AMD EPYC, Intel Xeon).", "r²SCAN relaxation of the stack in our DFT code, 10 runs (235 atoms): 316 to 780 s each on 16 vCPUs (AMD EPYC, Intel Xeon)."]}